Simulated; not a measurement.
{"formula": "HfRhCuSn", "space_group": "F-43m", "property": "optical response and colour of a metal", "method": {"name": "r²SCAN", "program": "dft", "known_error": "In our tests on 21 metals, its reflectance near 633 nm missed the measured one by 4 percentage points in the median, but by 19 to 28 in copper, TiN and AuAl₂, and in an earlier test by 38 in VN."}, "notes": ["The spectrum is that of independent particles, without local fields or spin–orbit coupling. The free electrons' damping isn't calculated, but taken as 0.1 eV. The transitions between bands are smeared by 0.1 eV, and their lifetimes, which would smooth peaks and dips, are left out.", "A reflectance is a flat surface's at normal incidence, and the colour is that of its mirror reflection in daylight. They and ε are means over polarisations. The film is free-standing and has that mean ε, and the sunlight is AM1.5G. The sphere is far smaller than the wavelength, and a value for a range is a mean over photon energy. The dip is the lowest clear local minimum from 390 to 750 nm, and its place is only rough.", "r²SCAN puts the filled d bands of Cu too high, so any transitions from them begin too low, in a true metal by some tenths of an eV.", "The lowest plasmon is taken as the first energy at which ε₁ rises through zero with an ε₂ under 2, or under 5 if that zero is sharp. The strongest peak of energy loss can lie far higher. Over 8 eV ε₁ often grazes zero, so the plasmon can be many eV wide, and another zero could have counted. Its energy hasn't been tested against measurement."], "structure": {"cell": {"a": 6.412}, "sites": [["Hf", "4a", 0, 0, 0], ["Rh", "4c", 0.25, 0.25, 0.25], ["Cu", "4d", 0.75, 0.75, 0.75], ["Sn", "4b", 0.5, 0.5, 0.5]], "relaxed_in": "r²SCAN", "starting_structure": "a calculated one from the Open Quantum Materials Database"}, "values": {"unscreened_plasma_energy_of_free_electrons_eV": 1.68, "lowest_plasmon_eV": 14.31, "interband_onset_eV": 0.95, "reflectance_percent": {"450 nm": 41, "550 nm": 47, "633 nm": 46, "650 nm": 49}, "permittivity_at_633_nm": {"ε1": 4.6, "ε2": 16}, "dip_in_reflectance": {"wavelength_nm": 440, "reflectance_percent": 40}, "interband_ε2": {"0.5 eV": 0.01, "0.75 eV": 0.03, "1 eV": 3.2, "1.25 eV": 33, "1.5 eV": 49, "2 eV": 16, "3 eV": 16, "5 eV": 16}, "colour_CIELAB": {"L*": 74, "a*": -3, "b*": 5, "C*": 6}, "sunlight_absorbed_by_an_opaque_piece_percent": 48, "daylight_through_a_10_nm_film_percent": 26, "absorption_of_a_small_sphere_in_water_um2_per_um3": {"400 to 700 nm": 11, "700 to 1350 nm": 2.3}, "mean_interband_ε2_from_800_to_2500_nm": 18}, "ground_state": {"method": "r²SCAN", "program": "dft", "energy_above_hull_meV_per_atom": 53, "magnetic_order": "none"}, "notes_on_the_results": {"notes": ["The mean ε₁ first rises through zero at 0.30 eV, but with an ε₂ of 9.7 that is too damped to count as a plasmon. The lowest zero that is sharp, or has little loss, is the plasmon at 14.31 eV.", "Up to 8 eV, the mean ε₂ of the transitions between bands has local peaks of 52 at 1.4 eV and 20 at 4.7 eV. It first reaches 1 at 0.95 eV. A clear window, in which it stays under 1 just above the plasmon, is looked for only where the plasmon lies under 5 eV.", "Between 0.5 and 5 eV, a small sphere of it in water absorbs with its most prominent peak at 2.60 eV, where its cross-section for each volume is 14 μm² per μm³ and ε is 5.8 + 14i. By 5 eV that cross-section has risen further, to 33. The sphere's plasmon needs ε₁ near −3.5 and a small ε₂."]}, "run_times": {"this_property": ["r²SCAN single point with independent-particle optics (4 atoms, 1,024 k-points, 70 bands, k·p interpolation between the k-points): 32 s on 4 vCPUs (AMD EPYC)."]}}